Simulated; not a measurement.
{"formula": "NbIn", "space_group": "I4/mmm", "property": "orbital make-up of the electronic states", "method": {"name": "r²SCAN, with Löwdin's projections of the states", "program": "our DFT code", "known_error": "In our tests on 61 crystals, our DFT code and VASP agreed within 0.05 eV on a centre and 1 point on a share nine times in ten, but another choice of orbitals often changes a share by 10 to 60% of itself, and typically moves a centre by 0.1 eV, or by 0.3 for an early metal's d and 0.7 for a metal's p."}, "notes": ["Our DFT code projects the states on free atoms' orbitals, made orthogonal by Löwdin's method, and our own script averages over energy, so counts and shares are approximate.", "A shell's centre is the mean energy of the middle 80% of its filled states, over all its element's atoms, and its marks are the means around their 10% and 90% points. Its count includes its share of the bonds, so a formally empty shell has one too.", "Energies are from the Fermi level, and states are counted down to −17 eV. A shell may have gaps between its marks, so its centre is a mean and needn't be a level. Weight in a distant band can pull a mark far out, and the centre too.", "Densities of states are of both spins, and are converged to about 5%, except beside narrow peaks and in dips. Those at the Fermi level are averaged over about 0.1 eV, so beside a steep edge they take in its tail.", "The rest of the states lies in shells that aren't named, such as most elements' outer s, or in no orbital, as between the atoms. Most metals' empty p shells aren't projected on, so their neighbours' counts and shares take in part of that weight.", "These states are calculated without spin–orbit coupling, which would split In 5p."], "values": {"filled_shells": {"Nb 4d": {"electrons_per_atom": 4.3, "centre_eV": -1.97, "lower_mark_eV": -4.1, "upper_mark_eV": -0.5}, "In 5s": {"electrons_per_atom": 1.1, "centre_eV": -5.78, "lower_mark_eV": -8.4, "upper_mark_eV": -2.2}, "In 5p": {"electrons_per_atom": 2.0, "centre_eV": -2.99, "lower_mark_eV": -6.9, "upper_mark_eV": -0.7}}, "states_at_the_fermi_level_per_eV_per_atom": 0.74, "mean_states_per_eV_per_atom_in_ranges_from_the_fermi_level": {"−1.5 to 0 eV": 0.74, "−0.3 to 0 eV": 0.69, "0 to 0.3 eV": 0.65, "0 to 1.5 eV": 0.59}, "shares_at_the_fermi_level_percent": {"Nb 4d": 80, "In 5p": 14, "In 5s": 2, "the rest": 5}, "states_at_the_fermi_level_per_eV_per_atom_of_its_element": {"Nb 4d": 1.18, "In 5s": 0.022, "In 5p": 0.2}}, "structure": {"cell": {"a": 9.988, "c": 3.418}, "sites": [["Nb", "8i", 0.3428, 0, 0], ["In", "8h", 0.3414, 0.3414, 0]], "relaxed_in": "r²SCAN", "starting_structure": "a calculated one from the Alexandria database"}, "ground_state": {"method": "r²SCAN", "program": "our DFT code", "energy_above_hull_meV_per_atom": 61, "magnetic_order": "none"}, "notes_on_the_results": {"notes": ["Within 1.5 eV of the Fermi level the density of states, per eV and atom and averaged over about 0.1 eV, is highest (1.29) at −1.40 eV. It stays above half of that from −2.98 to −0.73 eV, which reaches beyond those 1.5 eV. Within 1.5 eV of the Fermi level it is lowest (0.32) at +0.40 eV."]}, "run_times": {"this_property": ["Our DFT code, r²SCAN single point with density of states (8 atoms, 11×11×11 k-mesh, 20×20×20 k-mesh for the density of states): 47 s on 16 vCPUs (AMD EPYC)."]}}